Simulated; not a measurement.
{"formula": "Ba3Au3O", "space_group": "C2/m", "property": "band gap", "method": {"name": "HSE06, without phonons or spin–orbit coupling", "program": "dft", "known_error": "In our tests HSE06 closed several narrow gaps, of up to 0.3 eV, and an optical one of 0.75 eV. A zero can also be false where the real crystal has a lower symmetry."}, "notes": ["The calculation keeps the crystal's symmetry, so it could miss a gap that needs orbitals or charges to order, or atoms to pair."], "structure": {"cell": {"a": 7.714, "b": 12.198, "c": 9.319, "beta": 103.5}, "sites": [["Ba", "4i", 0.1794, 0, 0.3895], ["Ba", "8j", 0.2039, 0.3371, 0.211], ["Au", "4g", 0, 0.1172, 0], ["Au", "4h", 0, 0.2836, 0.5], ["Au", "4i", 0.342, 0, 0.0854], ["O", "4i", 0.1549, 0, 0.6544]], "relaxed_in": "r²SCAN", "starting_structure": "a calculated one from the Alexandria database"}, "values": {"band_gap_eV": 0.0, "band_gap_with_spin_orbit_eV": null}, "ground_state": {"method": "r²SCAN", "program": "dft", "energy_above_hull_meV_per_atom": 70, "band_gap_eV": 0.0, "band_gap_with_spin_orbit_eV": 0.0, "magnetic_order": "none"}, "notes_on_the_results": {"notes": ["HSE06 with spin–orbit coupling wasn't run, since so plain a metal would have no gap with it either."]}, "run_times": {"this_property": ["HSE06 single point with band energies (14 atoms, 45 k-points, bands at 14 k-points): 44 s on 32 vCPUs (AMD EPYC)."]}}